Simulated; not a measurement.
{"formula": "C4H7LiO2", "space_group": "P2_1/c", "property": "refractive index and optical absorption", "method": {"name": "r²SCAN+rVV10 by independent particles, moved to HSE06's gap, without excitons, local fields, phonons or spin–orbit coupling", "program": "dft", "known_error": "In our tests on 54 crystals with direct gaps over 1.2 eV, it missed the refractive index measured below the gap by 3% on average, while Abbe numbers were about a quarter too high, and absorption near the edge was often only half the measured."}, "notes": ["Local fields would lower the index and the absorption most for light polarised perpendicular to its layers. In our tests on four layered semiconductors, that index less the one within the layers was 0.2 to 0.6 too high, so a large birefringence may be half the real one, and a small one many times too small or of the wrong sign.", "The onsets share the error of HSE06's gap. In our tests on 19 crystals other than halides to which it gave over 6 eV, HSE06 missed the measured gap, mostly an edge of absorption, by 0.65 eV on average, and was usually too narrow.", "Coordinates of k are in the reciprocal axes of the conventional cell.", "The remaining notes are on the crystal's structure and ground state.", "The gap in r²SCAN+rVV10 is typically 20 to 30% too narrow, by our tests."], "structure": {"cell": {"a": 11.59, "b": 4.889, "c": 8.595, "beta": 86.86}, "sites": [["Li", "4e", 0.0013, 0.0983, 0.3558], ["H", "4e", 0.1633, 0.139, 0.1189], ["H", "4e", 0.2428, 0.2296, 0.9494], ["H", "4e", 0.272, 0.7981, 0.6371], ["H", "4e", 0.3505, 0.7248, 0.462], ["H", "4e", 0.3537, 0.1227, 0.2592], ["H", "4e", 0.4304, 0.2018, 0.0822], ["H", "4e", 0.4668, 0.5932, 0.6874], ["C", "4e", 0.1207, 0.5891, 0.422], ["C", "4e", 0.2097, 0.0528, 0.0153], ["C", "4e", 0.3075, 0.6301, 0.5653], ["C", "4e", 0.3947, 0.0333, 0.1534], ["O", "4e", 0.0713, 0.048, 0.8195], ["O", "4e", 0.0971, 0.6638, 0.9514]], "relaxed_in": "r²SCAN+rVV10", "starting_structure": "one from the Crystallography Open Database, whose cell is measured, but whose atoms' places may be assumed or poorly refined"}, "values": {"refractive_index_at_long_wavelengths": 1.53, "electronic_permittivity": 2.33, "refractive_index_at_589_nm": 1.54, "refractive_index_at_589_nm_by_polarisation": {"at 36° from a": 1.49, "at 33° from c": 1.55, "along b": 1.57}, "birefringence_at_long_wavelengths": 0.078, "birefringence_at_589_nm": 0.083, "abbe_number": 67, "onset_of_direct_absorption_at_1_per_μm_eV": 7.09, "onset_above_band_gap_eV": 0.1, "onset_of_direct_absorption_at_10_per_μm_eV": 7.4, "direct_absorption_at_589_nm_per_μm": 0, "efficiency_of_an_ideal_solar_cell_0.5_μm_thick_by_direct_absorption_percent": 0.0}, "ground_state": {"method": "r²SCAN+rVV10", "program": "dft", "energy_above_hull_meV_per_atom": 56, "magnetic_order": "none"}, "notes_on_the_results": {"notes": ["Every transition is moved up by 1.37 eV, which makes the least direct gap 7.00 eV, as in HSE06. That is also its band gap.", "The transition across r²SCAN+rVV10's least direct gap, at the zone-boundary point k = (0.5, 0, 0), is weak: its Kane energy 2|p|²/m is 0.07 eV, as a mean over polarisations. The first transition at that point whose mean Kane energy is 1 eV or more lies 1.29 eV higher.", "Some polarisation reaches 1 per μm at 7.00 eV, and at 7.52 eV all of them do, a spread of 0.52 eV. The first polarisation lies nearly perpendicular to the ab plane and the last nearly perpendicular to the bc plane, 72° apart.", "Up to 14 eV, the mean ε₂, smoothed by 0.1 eV, has peaks of 0.46 at 7.5 eV, 1.4 at 8.1 eV, 1.4 at 8.8 eV and 2.7 at 13.2 eV.", "The remaining notes are on the crystal's structure and ground state.", "Its volume ends 9% smaller than in the measured structure from which it began. The calculation leaves out thermal and zero-point expansion."]}, "run_times": {"this_property": ["HSE06 single point with band energies (56 atoms, 18 k-points, bands at 7 k-points): 27 s on 16 vCPUs (AMD EPYC).", "r²SCAN+rVV10 single point with independent-particle optics (56 atoms, 36 k-points, 18-point k-mesh for the optics, 209 bands, k·p interpolation between the k-points): 34 s on 16 vCPUs (AMD EPYC).", "r²SCAN+rVV10 single point with independent-particle optics (56 atoms, 36 k-points, 1 k-point for the optics, 93 empty bands): 21 s on 16 vCPUs (AMD EPYC).", "Together these used 22 vCPU-minutes."]}}